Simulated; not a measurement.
{"formula": "BiTa(P2O7)2", "space_group": "P2_1/c", "property": "electric field gradients and quadrupole couplings", "method": {"name": "r²SCAN", "program": "dft", "known_error": "In our tests on 74 crystals, 83 quadrupole couplings of various elements lay typically 10% from the measured ones, and within 25% four times in five, though small ones can be far off."}, "notes": ["The gradients are for atoms at rest. Vzz is the tensor's principal value of largest size. A coupling is the size of eQVzz/h, for the isotope's tabulated quadrupole moment Q (Stone, IAEA, INDC(NDS)-0833, 2021, and for Bi arXiv:2503.19488). A site's number counts its element's sites in the structure's order. The gradients are calculated with harder PAW data than usual, which can change the gradients at elements other than Bi by about a tenth.", "Spin–orbit coupling is left out, which can move the gradients at and beside Bi and Ta. In our tests it moved some heavy elements' by next to nothing, and Bi's in Bi₂Se₃ by over half."], "caution": "Some of these results are doubtful; see the notes after them.", "values": {"sites": {"Bi": {"Vzz_1e21_V_per_m2": 19.0, "asymmetry": 0.58, "Vzz_axis": "towards a neighbouring O", "isotope": "209Bi", "quadrupole_coupling_size_MHz": 194, "highest_NQR_line_MHz": 31.4}, "Ta": {"Vzz_1e21_V_per_m2": -17.5, "asymmetry": 0.11, "isotope": "181Ta", "quadrupole_coupling_size_MHz": 1342, "highest_NQR_line_MHz": 287}, "P1": {"Vzz_1e21_V_per_m2": -5.84, "asymmetry": 0.97}, "P2": {"Vzz_1e21_V_per_m2": 5.36, "asymmetry": 0.87}, "O1": {"Vzz_1e21_V_per_m2": 16.1, "asymmetry": 0.05, "isotope": "17O", "quadrupole_coupling_size_MHz": 9.99, "highest_NQR_line_MHz": 3.0}, "O2": {"Vzz_1e21_V_per_m2": 15.7, "asymmetry": 0.05, "isotope": "17O", "quadrupole_coupling_size_MHz": 9.71, "highest_NQR_line_MHz": 2.91}, "O3": {"Vzz_1e21_V_per_m2": 9.77, "asymmetry": 0.13, "isotope": "17O", "quadrupole_coupling_size_MHz": 6.05, "highest_NQR_line_MHz": 1.81}, "O4": {"Vzz_1e21_V_per_m2": 9.23, "asymmetry": 0.26, "isotope": "17O", "quadrupole_coupling_size_MHz": 5.71, "highest_NQR_line_MHz": 1.69}, "O5": {"Vzz_1e21_V_per_m2": 9.84, "asymmetry": 0.09, "isotope": "17O", "quadrupole_coupling_size_MHz": 6.09, "highest_NQR_line_MHz": 1.82}, "O6": {"Vzz_1e21_V_per_m2": 9.44, "asymmetry": 0.06, "isotope": "17O", "quadrupole_coupling_size_MHz": 5.84, "highest_NQR_line_MHz": 1.75}, "O7": {"Vzz_1e21_V_per_m2": 10.4, "asymmetry": 0.11, "isotope": "17O", "quadrupole_coupling_size_MHz": 6.45, "highest_NQR_line_MHz": 1.93}, "O8": {"Vzz_1e21_V_per_m2": 10.3, "asymmetry": 0.13, "isotope": "17O", "quadrupole_coupling_size_MHz": 6.41, "highest_NQR_line_MHz": 1.92}}}, "structure": {"cell": {"a": 8.607, "b": 8.44, "c": 8.457, "beta": 91.13}, "sites": [["Bi", "2a", 0, 0, 0], ["Ta", "2d", 0.5, 0, 0.5], ["P", "4e", 0.1285, 0.0876, 0.6009], ["P", "4e", 0.4117, 0.6162, 0.6134], ["O", "2b", 0.5, 0, 0], ["O", "2c", 0, 0, 0.5], ["O", "4e", 0.1041, 0.2374, 0.0873], ["O", "4e", 0.1312, 0.0211, 0.7652], ["O", "4e", 0.2407, 0.605, 0.5915], ["O", "4e", 0.2797, 0.0373, 0.5165], ["O", "4e", 0.4689, 0.5714, 0.7801], ["O", "4e", 0.4759, 0.7195, 0.0752]], "relaxed_in": "r²SCAN", "starting_structure": "a calculated one from the Materials Project"}, "ground_state": {"method": "r²SCAN", "program": "dft", "energy_above_hull_meV_per_atom": 23, "magnetic_order": "none"}, "notes_on_the_results": {"notes": ["By Löwdin's projections, Bi's p orbital along the axis of Vzz holds 0.40 electrons, and the two across it 0.44 each on average. These counts move charge from anions to cations, so they compare only between sites with like neighbours, and to about 0.03 electron. In our tests an imbalance of under 0.2 electron followed the gradient poorly.", "Where the asymmetry is near 1, Vzz's sign and axis say little.", "The remaining notes are on the crystal's structure and ground state.", "Without spin–orbit coupling, a wide gap in r²SCAN of an oxide of Bi is typically within about 10% of the measured edge of absorption."]}, "run_times": {"this_property": ["r²SCAN single point with electric field gradients (40 atoms, 72 k-points, 800 eV cutoff): 50 s on 16 vCPUs (Intel Xeon).", "r²SCAN single point (40 atoms, 72 k-points): 15 s on 16 vCPUs (AMD EPYC).", "Together these used 17 vCPU-minutes."]}}